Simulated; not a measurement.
{"property": "core-level binding energies and their shifts (XPS)", "surface": "bare W(110)", "species": "RuCpEt(CO)2 (dicarbonyl(cyclopentadienyl)(ethyl)ruthenium), adsorbed whole. 1 of its C is bonded to 3 W of the surface; 1 of its C is bonded to 2 W of the surface; its Ru is bonded to 1 W of the surface; 1 of its O is bonded to 1 W of the surface; 1 of its O is bonded to 2 W of the surface; 1 of its H is bonded to 1 W of the surface; 1 of its C is bonded to 1 W of the surface.", "structure_from": "r²SCAN+rVV10 in our DFT code relaxed it, after a search with a learned potential. It's the lowest structure found in which the adsorbate stays whole, and its reactions, which may lead lower, weren't searched for. In that functional it lies at -4.51 eV from the clean slab and the free adsorbate.", "series": ["Core levels after adsorption of compounds of Ru on bare W(110), changing the ligands", "Core levels after adsorption of RuCpEt(CO)2 on the close-packed faces of bare metals, changing the metal", "Core levels after adsorption of RuCpEt(CO)2 on the metals, nitrides and oxides that meet in selective deposition, changing the surface"], "slab": "The slab was cut from the bulk crystal, with 4 atomic layers. The lowest 2 are held at the bulk's places. Here its cell has 64 W, Ru, 9 C, 10 H and 2 O in all, on 1.13 nm², which makes 0.88 of the added species per nm².", "definition": "A binding energy is the energy that takes one electron out of that atom's core shell, with the other electrons relaxed and the nuclei held, as in the main line of an X-ray photoelectron spectrum (XPS). It counts from the Fermi level. For a shift from a gas, the clean face's work function is added. A shift is this line less the other, so that a positive one is a higher binding energy. Its initial-state part is the change in the depth of the shell's Kohn–Sham level without a hole, and its final-state part is the rest, which is negative where the hole is better screened. Satellites, multiplets and vibrations are left out.", "method": "Plane-wave PAW DFT in VASP 6.6.1, in r²SCAN, RPBE and PBEsol, all on that one structure, with a cutoff of 450 eV, real-space projectors, Gaussian smearing of 0.15 eV, a Γ-centred 3×3 mesh, and the Coulomb kernel cut off across the vacuum. The PAW files are W_sv_GW, Ru, C, H and O. Each energy is the difference of two self-consistent total energies, with and without the hole (ΔSCF). The hole is spherical and has no spin, and the rest of the core is frozen. The runs have no spin. The electron goes to the Fermi level. Our own classical correction, for a charge and its mirror image with the calculated dipole, takes out the repulsion of the hole's periodic images. Charges are Bader's, from critic2, and count the hole's own. They're only a rough guide to a shift, since a hole makes its atom's basin swell, and the border between two atoms of one element moves easily. So a species' gain of Bader electrons overstates what the hole draws from the slab, most of all where its atom is bonded to the surface. A bond here is a distance within about 0.4 Å of the sum of two covalent radii.", "scale": "The calculation gives only differences, so each functional is made to match one measured line of each element, which no shift depends on: Ru 3d5/2 at 280 eV from the Fermi level in ruthenium (as given by the X-Ray Data Booklet); O 1s at 539.9 eV in H2O gas (as given by Ozaki et al., 2016); C 1s at 290.84 eV in CH4 gas (as given by Wang and Chong, 2025); W 4f7/2 at 31.4 eV from the Fermi level in tungsten (as given by the X-Ray Data Booklet).", "known_errors": "Our lab check was on faces of metals, clean and with atoms or small molecules. r²SCAN missed 19 measured shifts of the substrate's own top atoms by 0.07 eV on average, or 20% of their mean size (RPBE by 0.06 eV and PBEsol by 0.06 eV), and by 0.1 at most, and had the right sign in 15 of the 15 of 0.2 eV or more. It missed 34 binding energies by 0.20 eV on average, or 0.05% (RPBE by 0.26 eV and PBEsol by 0.27 eV), and by 0.7 at most. In a change of those from one species or surface to another it missed by 0.29 eV, or 23% of the changes' mean size. That met our own marks. It had no case like this one, with such a species on this sort of substrate, so these values' errors may be larger. A transition metal's own line in a compound is less sure: r²SCAN missed 6 measured shifts of Ti, Cr, Fe and Co between gases by 0.45 eV on average, or 18% (HSE06 by 0.30 eV). The scale of Ru is set in a metallic crystal, and carries over to other materials less well. On such scales r²SCAN's binding energies of gases were off from measurements by -0.1 to +0.1 eV for Sn, -1.2 to -0.3 eV for Ti, -1.1 to -0.3 eV for Cr, +0.3 to +0.4 eV for Fe and +0.2 to +0.9 eV for Co (at most 0.3%), and no other element was tested. A distance between such a line and another element's has that error too, and shifts between like compounds should be surer. On the molecules by which we chose the PAW files, r²SCAN's shifts differed on average from those of all-electron PySCF, whose whole core relaxes, by 0.34 eV for Ru (5%; 3 molecules; 0.07 eV in the final-state part alone), 0.03 eV for O (2%; 8 molecules; 0.05 eV in the final-state part alone), 0.05 eV for C (1%; 10 molecules; 0.03 eV in the final-state part alone) and 0.07 eV for W (1%; 4 molecules; 0.03 eV in the final-state part alone). In tests on Al, Cu or Ru, a line moved by 0.02 eV on average and 0.07 at most with the holes twice as far apart, at the same coverage (6 holes, in PBEsol); by 0.01 eV on average and 0.02 at most with a finer k-mesh (6 holes, in PBEsol); by 0.04 eV on average and 0.14 at most with a cutoff of 600 eV and exact projectors (6 holes, in r²SCAN). At the top of a tall species the holes' distance moved one by 0.11 eV. No thicker slab of a metal was tested. No shift of a surface species from a free molecule was checked against measurements, and such a one also has the error of the face's vacuum level. The lines are for this coverage, and include the field of the species in the other cells. In three PBEsol tests outside metals, a quarter of the coverage moved a line by 0.14 to 0.37 eV, or 14 to 27% of the species' change to the vacuum level. A line also depends on its structure: bonds 0.02 Å shorter moved one molecule's Hf 4f by 0.22 eV.", "substrate": {"about": "Its own lines are of a hole in a supercell of 64 atoms of the bulk crystal, at the slab's calculated lattice. The scales' crystals have lattices of their own, so even a pure metal's line can differ a little from the one that sets its scale.", "binding_energy_eV": {"W 4f7/2": {"r²SCAN": 31.39, "RPBE": 31.39, "PBEsol": 31.39}}, "clean_face's_work_function_eV": {"r²SCAN": 4.92, "RPBE": 4.68, "PBEsol": 4.92}, "work_function_with_the_species_in_r²SCAN_eV": 3.84}, "lines": [{"line": "Ru 3d5/2", "atom": "Ru1", "which_is": "Ru in RuCpEt(CO)2, bonded to 8 C, and to W of the surface", "atoms_like_it_with_itself": 1, "bond_lengths_ang": {"C": "2.06 to 2.30", "surface W": [2.76]}, "height_over_the_clean_face's_outermost_heavy_atom_ang": 2.4, "binding_energy_eV": {"r²SCAN": 280.6, "RPBE": 280.56, "PBEsol": 280.52}, "shifts": [{"from": "free RuCpEt(CO)2's Ru bonded to 8 C", "eV": {"r²SCAN": -1.76, "RPBE": -1.83, "PBEsol": -1.65}, "initial-state_part_in_r²SCAN_eV": 1.06, "final-state_part_in_r²SCAN_eV": -2.82}], "in_r²SCAN": {"bader_charge_without_and_with_the_hole_e": [0.51, 0.17], "species'_gain_of_bader_electrons_with_the_hole": 0.98, "correction_for_the_hole's_images_already_included_eV": 0.0}}, {"line": "O 1s", "atom": "O2", "which_is": "O in RuCpEt(CO)2, bonded to C, and to 2 W of the surface", "atoms_like_it_with_itself": 1, "bond_lengths_ang": {"C": [1.36], "surface W": [2.18, 2.24]}, "height_over_the_clean_face's_outermost_heavy_atom_ang": 1.8, "binding_energy_eV": {"r²SCAN": 531.47, "RPBE": 531.52, "PBEsol": 531.7}, "shifts": [{"from": "free RuCpEt(CO)2's O bonded to C", "eV": {"r²SCAN": -2.41, "RPBE": -2.43, "PBEsol": -2.2}, "initial-state_part_in_r²SCAN_eV": 0.66, "final-state_part_in_r²SCAN_eV": -3.07}], "in_r²SCAN": {"bader_charge_without_and_with_the_hole_e": [-1.16, -0.77], "species'_gain_of_bader_electrons_with_the_hole": 0.8, "correction_for_the_hole's_images_already_included_eV": 0.0}}, {"line": "C 1s", "atom": "C3", "which_is": "C in RuCpEt(CO)2, bonded to O and Ru, and to 3 W of the surface", "atoms_like_it_with_itself": 1, "bond_lengths_ang": {"O": [1.36], "Ru": [2.06], "surface W": [2.05, 2.24, 2.39]}, "height_over_the_clean_face's_outermost_heavy_atom_ang": 1.3, "binding_energy_eV": {"r²SCAN": 284.63, "RPBE": 284.72, "PBEsol": 284.93}, "shifts": [{"from": "free RuCpEt(CO)2's C bonded to O and Ru", "eV": {"r²SCAN": -3.15, "RPBE": -3.0, "PBEsol": -2.84}, "initial-state_part_in_r²SCAN_eV": 0.32, "final-state_part_in_r²SCAN_eV": -3.47}], "in_r²SCAN": {"bader_charge_without_and_with_the_hole_e": [-0.2, -0.72], "species'_gain_of_bader_electrons_with_the_hole": 1.05, "correction_for_the_hole's_images_already_included_eV": 0.0}}, {"line": "O 1s", "atom": "O4", "which_is": "O in RuCpEt(CO)2, bonded to C, and to W of the surface", "atoms_like_it_with_itself": 1, "bond_lengths_ang": {"C": [1.28], "surface W": [2.15]}, "height_over_the_clean_face's_outermost_heavy_atom_ang": 2.2, "binding_energy_eV": {"r²SCAN": 530.87, "RPBE": 530.91, "PBEsol": 531.07}, "shifts": [{"from": "free RuCpEt(CO)2's O bonded to C", "eV": {"r²SCAN": -2.99, "RPBE": -3.02, "PBEsol": -2.82}, "initial-state_part_in_r²SCAN_eV": 0.0, "final-state_part_in_r²SCAN_eV": -2.99}], "in_r²SCAN": {"bader_charge_without_and_with_the_hole_e": [-1.18, -0.78], "species'_gain_of_bader_electrons_with_the_hole": 0.85, "correction_for_the_hole's_images_already_included_eV": 0.0}}, {"line": "C 1s", "atom": "C5", "which_is": "C in RuCpEt(CO)2, bonded to O and Ru, and to 2 W of the surface", "atoms_like_it_with_itself": 1, "bond_lengths_ang": {"O": [1.28], "Ru": [2.13], "surface W": [2.06, 2.22]}, "height_over_the_clean_face's_outermost_heavy_atom_ang": 1.7, "binding_energy_eV": {"r²SCAN": 284.67, "RPBE": 284.7, "PBEsol": 284.91}, "shifts": [{"from": "free RuCpEt(CO)2's C bonded to O and Ru", "eV": {"r²SCAN": -3.1, "RPBE": -3.0, "PBEsol": -2.84}, "initial-state_part_in_r²SCAN_eV": 0.3, "final-state_part_in_r²SCAN_eV": -3.4}], "in_r²SCAN": {"bader_charge_without_and_with_the_hole_e": [0.09, -0.54], "species'_gain_of_bader_electrons_with_the_hole": 1.05, "correction_for_the_hole's_images_already_included_eV": 0.0}}, {"line": "C 1s", "atom": "C6", "which_is": "C in RuCpEt(CO)2, bonded to 2 H, C and Ru, and to W of the surface", "atoms_like_it_with_itself": 1, "bond_lengths_ang": {"H": [1.09, 1.18], "C": [1.52], "Ru": [2.14], "surface W": [2.47]}, "height_over_the_clean_face's_outermost_heavy_atom_ang": 2.7, "binding_energy_eV": {"r²SCAN": 283.99, "RPBE": 284.08, "PBEsol": 284.18}, "shifts": [{"from": "free RuCpEt(CO)2's C bonded to 2 H, C and Ru", "eV": {"r²SCAN": -0.52, "RPBE": -0.64, "PBEsol": -0.5}, "initial-state_part_in_r²SCAN_eV": 1.96, "final-state_part_in_r²SCAN_eV": -2.48}], "in_r²SCAN": {"bader_charge_without_and_with_the_hole_e": [-0.26, -1.08], "species'_gain_of_bader_electrons_with_the_hole": 0.76, "correction_for_the_hole's_images_already_included_eV": -0.01}}, {"line": "C 1s", "atom": "C7", "which_is": "C in RuCpEt(CO)2, bonded to H, 2 C and Ru", "atoms_like_it_with_itself": 5, "bond_lengths_ang": {"H": [1.08], "C": [1.43, 1.43], "Ru": [2.22]}, "height_over_the_clean_face's_outermost_heavy_atom_ang": 4.3, "doubt": "The hole draws much of an electron from the slab, although it lies over 4 Å above the surface. That state may be weak in a spectrum, whose main line would then lie higher.", "binding_energy_eV": {"r²SCAN": 284.9, "RPBE": 284.9, "PBEsol": 284.99}, "shifts": [{"from": "free RuCpEt(CO)2's C bonded to H, 2 C and Ru", "eV": {"r²SCAN": -0.94, "RPBE": -1.06, "PBEsol": -0.95}, "initial-state_part_in_r²SCAN_eV": 1.04, "final-state_part_in_r²SCAN_eV": -1.98}], "in_r²SCAN": {"bader_charge_without_and_with_the_hole_e": [-0.12, -1.23], "species'_gain_of_bader_electrons_with_the_hole": 0.79, "range_of_the_like_atoms'_initial-state_shifts_from_this_one_eV": [-0.01, 0.15], "correction_for_the_hole's_images_already_included_eV": -0.05}}, {"line": "C 1s", "atom": "C8", "which_is": "C in RuCpEt(CO)2, bonded to 3 H and C", "atoms_like_it_with_itself": 1, "bond_lengths_ang": {"H": [1.09, 1.09, 1.1], "C": [1.52]}, "height_over_the_clean_face's_outermost_heavy_atom_ang": 3.4, "binding_energy_eV": {"r²SCAN": 284.56, "RPBE": 284.6, "PBEsol": 284.56}, "shifts": [{"from": "free RuCpEt(CO)2's C bonded to 3 H and C", "eV": {"r²SCAN": -0.65, "RPBE": -0.79, "PBEsol": -0.69}, "initial-state_part_in_r²SCAN_eV": 1.27, "final-state_part_in_r²SCAN_eV": -1.92}], "in_r²SCAN": {"bader_charge_without_and_with_the_hole_e": [0.01, -1.12], "species'_gain_of_bader_electrons_with_the_hole": 0.61, "correction_for_the_hole's_images_already_included_eV": -0.05}}, {"line": "W 4f7/2", "atom": "W9", "which_is": "surface W bonded to H and 10 W, and to 2 C and Ru of the species", "atoms_like_it_with_itself": 1, "bond_lengths_ang": {"H": [1.92], "W": "2.68 to 3.31", "species C": [2.39, 2.47], "species Ru": [2.76]}, "height_over_the_clean_face's_outermost_heavy_atom_ang": 0.3, "binding_energy_eV": {"r²SCAN": 31.69, "RPBE": 31.67, "PBEsol": 31.67}, "shifts": [{"from": "the substrate's own line", "eV": {"r²SCAN": 0.3, "RPBE": 0.28, "PBEsol": 0.28}, "initial-state_part_in_r²SCAN_eV": 0.45, "final-state_part_in_r²SCAN_eV": -0.15}], "in_r²SCAN": {"bader_charge_without_and_with_the_hole_e": [0.51, -0.05], "correction_for_the_hole's_images_already_included_eV": 0.0}}, {"line": "W 4f7/2", "atom": "W10", "which_is": "surface W bonded to 10 W, and to O and C of the species", "atoms_like_it_with_itself": 2, "bond_lengths_ang": {"W": "2.65 to 3.20", "species O": [2.15], "species C": [2.22]}, "height_over_the_clean_face's_outermost_heavy_atom_ang": 0.1, "binding_energy_eV": {"r²SCAN": 31.31, "RPBE": 31.31, "PBEsol": 31.32}, "shifts": [{"from": "the substrate's own line", "eV": {"r²SCAN": -0.08, "RPBE": -0.08, "PBEsol": -0.07}, "initial-state_part_in_r²SCAN_eV": 0.08, "final-state_part_in_r²SCAN_eV": -0.16}], "in_r²SCAN": {"bader_charge_without_and_with_the_hole_e": [0.42, -0.17], "correction_for_the_hole's_images_already_included_eV": 0.0}}, {"line": "W 4f7/2", "atom": "W11", "which_is": "surface W bonded to 10 W, and to C of the species", "atoms_like_it_with_itself": 2, "bond_lengths_ang": {"W": "2.64 to 3.30", "species C": [2.05]}, "height_over_the_clean_face's_outermost_heavy_atom_ang": -0.1, "binding_energy_eV": {"r²SCAN": 30.98, "RPBE": 30.99, "PBEsol": 31.0}, "shifts": [{"from": "the substrate's own line", "eV": {"r²SCAN": -0.41, "RPBE": -0.4, "PBEsol": -0.4}, "initial-state_part_in_r²SCAN_eV": -0.35, "final-state_part_in_r²SCAN_eV": -0.06}], "in_r²SCAN": {"bader_charge_without_and_with_the_hole_e": [0.27, -0.35], "range_of_the_like_atoms'_initial-state_shifts_from_this_one_eV": [0.0, 0.23], "correction_for_the_hole's_images_already_included_eV": 0.0}}, {"line": "W 4f7/2", "atom": "W12", "which_is": "surface W bonded to 10 W, and to O of the species", "atoms_like_it_with_itself": 1, "bond_lengths_ang": {"W": "2.69 to 3.21", "species O": [2.24]}, "height_over_the_clean_face's_outermost_heavy_atom_ang": 0.1, "binding_energy_eV": {"r²SCAN": 31.41, "RPBE": 31.41, "PBEsol": 31.42}, "shifts": [{"from": "the substrate's own line", "eV": {"r²SCAN": 0.02, "RPBE": 0.02, "PBEsol": 0.02}, "initial-state_part_in_r²SCAN_eV": 0.21, "final-state_part_in_r²SCAN_eV": -0.19}], "in_r²SCAN": {"bader_charge_without_and_with_the_hole_e": [0.26, -0.3], "correction_for_the_hole's_images_already_included_eV": 0.0}}], "agreement_of_the_functionals": {"shifts_whose_sign_they_agree_on": 10, "shifts_whose_sign_they_disagree_on": 0, "other_shifts_within_0.1_eV_of_zero_in_one_or_more": 2, "their_mean_span": "0.13 eV, or 10% of the shifts' mean size"}, "clean_face's_top_atoms'_binding_energies_in_r²SCAN_eV": ["W bonded to 10 W, 0.0 Å deep: 31.16", "W bonded to 14 W, 2.2 Å deep: 31.40"], "structure": {"about": "In Å, with z along the outward normal. The atoms with lines are numbered, and the rest of the species and the slab's nearest atoms follow.", "cell_ang": [[10.951, 0.0, 0.0], [-3.65, 10.325, 0.0], [0.0, 0.0, 22.0]], "atoms": ["Ru1 0.00 0.00 0.00", "O2 0.55 -3.02 -0.65", "C3 0.27 -1.75 -1.06", "O4 -2.21 2.06 -0.24", "C5 -1.11 1.65 -0.75", "C6 -1.99 -0.73 0.29", "C7 0.86 -0.86 1.87", "C8 -2.15 -2.04 1.03", "W9 -1.59 -0.71 -2.15", "W10 -2.61 1.97 -2.35", "W11 1.23 -0.61 -2.47", "W12 2.04 -3.27 -2.31", "C 0.52 1.42 1.73", "C 1.72 1.11 1.03", "C 1.93 -0.29 1.11", "C 0.00 0.22 2.25", "H 0.07 2.40 1.81", "H 2.36 1.83 0.53", "H 2.76 -0.84 0.67", "H 0.73 -1.90 2.11", "H -0.92 0.12 2.82", "H -3.19 -2.38 0.98", "H -1.91 -1.91 2.09", "H -1.53 -2.84 0.64", "H -2.50 0.09 0.79", "H -2.75 -0.81 -0.62", "W 0.20 1.93 -2.31", "W -0.75 -3.25 -2.39", "W -4.36 -0.67 -2.45", "W 2.06 0.67 -4.62", "W -3.45 4.49 -2.45", "W 3.88 -0.66 -2.43", "W -5.29 1.92 -2.42", "W 2.93 -5.80 -2.43", "W 0.20 -1.94 -4.58", "W 4.74 -3.23 -2.41", "W -3.42 0.61 -4.56", "W -1.60 3.21 -4.57", "W 1.12 -4.52 -4.57", "W 2.95 -1.95 -4.58", "W -2.52 -1.96 -4.58", "W -0.70 0.63 -4.54", "W 2.97 1.92 -2.44", "W -4.34 3.21 -4.59", "W -3.43 -3.25 -2.44", "W 3.85 -4.52 -4.57"]}, "run_times": ["the ground state of a slab in VASP, in PBEsol and then RPBE and then r²SCAN (86 atoms): 7,227 s on 16 vCPUs (Intel Xeon).", "a core hole of a slab in VASP, in PBEsol and then RPBE and then r²SCAN, 12 runs (86 atoms): 4,095 to 16,443 s each on 16 vCPUs (AMD EPYC, Intel Xeon)."]}